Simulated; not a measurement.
{"formula": "PbWO4", "space_group": "I4_1/a", "property": "the elastic constants, and the bulk, shear and Young's moduli, in a hybrid", "method": {"name": "small strains in a hybrid, starting from the crystal as relaxed in r²SCAN0", "program": "dft", "run_in": "r²SCAN0", "as_run": ["The DFT code strained the relaxed crystal in r²SCAN0. Its stresses are corrected for a coarse k-mesh by runs of r²SCAN."], "in_general": "The crystal is strained slightly along each independent direction, in the hybrid that relaxed it and its own magnetic order. Each cell's atoms are relaxed on a coarse k-mesh, and r²SCAN's change of stress on a fine one corrects for that, except in a magnetic or correlated insulator, or where a strain nearly closes r²SCAN's gap. The moduli are Hill's means at 0 K. The DFT code relaxes the crystal and each strained cell's atoms, and gives the stresses. Our own scripts combine them and fit the constants."}, "notes": ["The DFT code strained the relaxed crystal in r²SCAN0. Its stresses are corrected for a coarse k-mesh by runs of r²SCAN."], "values": {"bulk_modulus_in_GPa": 78, "shear_modulus_in_GPa": 27, "Young's_modulus_in_GPa": 73}, "structure": {"origin_choice": 2, "cell": {"a": 5.465, "c": 11.973}, "sites": [["Pb", "4a", 0, 0.25, 0.125], ["W", "4b", 0, 0.25, 0.625], ["O", "16f", 0.1403, 0.0193, 0.707]], "relaxed_in": "r²SCAN0", "starting_structure": "a measured one from the Crystallography Open Database"}, "notes_on_the_results": {"notes": ["Elastic constants in GPa (atoms relaxed under strains of about 1%, x along a and y in the plane of a and b): C₁₁ = 118, C₁₂ = 74.3, C₁₃ = 55.5, C₃₃ = 103, C₄₄ = 26.4, C₆₆ = 41.9, C₁₆ = −14.1.", "A polycrystal, by Hill's mean: bulk modulus 78.2 GPa, shear modulus 27.1 GPa, Young's modulus 72.9 GPa, Poisson's ratio 0.34.", "Held at the hybrid's lattice and not its own, and with its atoms relaxed, r²SCAN gives a bulk modulus of 79.9 GPa and a shear modulus of 27.3 GPa."]}, "run_times": {"this_calculation": ["r²SCAN relaxation in a fixed cell for the elastic constants, 5 runs (12 atoms, 128 k-points): from 14 s (5 steps) to 35 s (7 steps) on 16 vCPUs, summing to 2.1 min.", "r²SCAN0 relaxation in a fixed cell for the elastic constants, 4 runs (12 atoms, 16 k-points): from 80 s (4 steps) to 2.8 min (6 steps) on 16 vCPUs, summing to 7.5 min.", "r²SCAN single point for the elastic constants, 8 runs (12 atoms): from 4 s (16 k-points) to 12 s (128 k-points) on 4 vCPUs (AMD EPYC), summing to 59 s.", "Together these used 2.6 vCPU-hours."]}}